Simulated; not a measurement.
{"formula": "Sr8Ca2Mg", "space_group": "C2/m", "property": "electric field gradients and quadrupole couplings", "method": {"name": "r²SCAN", "program": "dft", "known_error": "In our tests on 74 crystals, none a known magnet or with a U, 83 quadrupole couplings lay typically 10% from the measured ones, but small ones can be far off, and in four salts with nearly degenerate d orbitals Fe's Mössbauer splittings were mostly 1.6 to 3 times too large."}, "notes": ["The gradients are for atoms at rest. Vzz is the tensor's principal value of largest size. A coupling is the size of eQVzz/h, for the isotope's tabulated quadrupole moment Q (Stone, IAEA, INDC(NDS)-0833, 2021). A site's number counts its element's sites in the structure's order."], "caution": "Some of these results are doubtful; see the notes after them.", "values": {"sites": {"Sr1": {"Vzz_1e21_V_per_m2": 1.97, "asymmetry": 0.78, "isotope": "87Sr", "quadrupole_coupling_size_MHz": 14.5, "highest_NQR_line_MHz": 2.3}, "Sr2": {"Vzz_1e21_V_per_m2": -2.06, "asymmetry": 0.09, "isotope": "87Sr", "quadrupole_coupling_size_MHz": 15.2, "highest_NQR_line_MHz": 2.53}, "Sr3": {"Vzz_1e21_V_per_m2": -0.91, "asymmetry": 0.99, "isotope": "87Sr", "quadrupole_coupling_size_MHz": 6.7, "highest_NQR_line_MHz": 1.02}, "Sr4": {"Vzz_1e21_V_per_m2": -1.56, "asymmetry": 0.63, "isotope": "87Sr", "quadrupole_coupling_size_MHz": 11.5, "highest_NQR_line_MHz": 1.85}, "Ca": {"Vzz_1e21_V_per_m2": 0.11, "asymmetry": 0.48, "isotope": "43Ca", "quadrupole_coupling_size_MHz": 0.105, "highest_NQR_line_MHz": 0.022}, "Mg": {"Vzz_1e21_V_per_m2": -0.42, "asymmetry": 0.59, "Vzz_axis": "along b", "isotope": "25Mg", "quadrupole_coupling_size_MHz": 2.04, "highest_NQR_line_MHz": 0.578}}}, "structure": {"cell": {"a": 21.807, "b": 6.548, "c": 7.766, "beta": 90.82}, "sites": [["Sr", "4i", 0.0869, 0, 0.4144], ["Sr", "4i", 0.1659, 0, 0.9059], ["Sr", "4i", 0.2731, 0, 0.3534], ["Sr", "4i", 0.4624, 0, 0.2434], ["Ca", "4i", 0.3504, 0, 0.8166], ["Mg", "2a", 0, 0, 0]], "relaxed_in": "r²SCAN", "starting_structure": "a calculated one from the Alexandria database"}, "ground_state": {"method": "r²SCAN", "program": "dft", "energy_above_hull_meV_per_atom": 41, "magnetic_order": "ferromagnetic", "kind_of_order_is_decided_in_this_method": false}, "notes_on_the_results": {"notes": ["The run for the nuclei lost most of the crystal's weak moments, so its values aren't those of the magnetic state.", "At Sr1, Sr2, Sr3, Sr4 and Ca, a coarser mesh of k-points may change the gradient by up to a quarter, or by 0.04 × 10²¹ V/m² where it is small.", "Where the asymmetry is near 1, Vzz's sign and axis say little.", "The remaining notes are on the crystal's structure and ground state.", "The magnetic order is undecided, since a rougher run with opposed spins, which are slight within the atomic spheres, ended near or below parallel spins and wasn't followed up. DFT often gives a metal weak moments that the real one lacks, so this one's may not be real."]}, "run_times": {"this_property": ["r²SCAN single point with electric field gradients, 2 runs (11 atoms, spin-polarised): 3.2 min (192 k-points) and 5.2 min (320 k-points) on 16 vCPUs (AMD EPYC)."]}}